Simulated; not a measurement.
{"formula": "Cs2MoI2Cl4", "space_group": "I4/mmm", "property": "effective masses", "method": {"name": "r²SCAN+U+rVV10 without spin–orbit coupling or phonons, as the bare bands' conductivity masses, averaged over each edge's carriers at 300 K", "program": "The DFT code and BoltzTraP2 26.3.1"}, "notes": ["A carrier's mass is the harmonic mean over directions.", "The distance to the next band is the least at one k-point, among the states within 0.1 eV of the edge.", "Spin–orbit coupling on its heavy atoms can change the masses markedly.", "Spin–orbit coupling splits a degenerate valence top, and can make the holes' density-of-states mass lighter.", "The moments are held in their order, which a real crystal may have lost at 300 K. Another order, even of nearly the same energy, can halve or double a heavy mass.", "Values are capped at 50 mₑ. A heavier mass is only rough, and the interpolation's noise can make it far too light.", "These masses can depend strongly on the U, and with the same U two codes differed by a quarter in one of our tests. Real carriers in such a crystal may hop as small polarons, which are left out.", "The remaining notes are on the crystal's structure and ground state.", "r²SCAN+U+rVV10 can choose the wrong magnetic order, or give one to a crystal that really has none."], "caution": "Some of these results are doubtful; see the notes after them.", "values": {"electron_mass_mₑ": 6.1, "electron_masses_by_direction_mₑ": {"in the ab plane": 4.1, "along c": "over 50"}, "electron_density_of_states_mass_mₑ": 5.6, "effective_density_of_conduction_states_at_300_K_per_cm3": 3.3e+20, "distance_to_the_next_conduction_band_of_its_spin_eV": 1.11, "hole_mass_mₑ": 2.7, "hole_masses_by_direction_mₑ": {"in the ab plane": 3.1, "along c": 2.1}, "hole_density_of_states_mass_mₑ": 3.7, "effective_density_of_valence_states_at_300_K_per_cm3": 1.8e+20, "distance_to_the_next_valence_band_of_its_spin_eV": 0.0}, "structure": {"cell": {"a": 7.745, "c": 10.242}, "sites": [["Cs", "4d", 0, 0.5, 0.25], ["Mo", "2a", 0, 0, 0], ["I", "4e", 0, 0, 0.2742], ["Cl", "8h", 0.218, 0.218, 0]], "relaxed_in": "r²SCAN+U+rVV10 (U = 2.7 eV on Mo)", "starting_structure": "a calculated one from the Alexandria database"}, "ground_state": {"method": "r²SCAN+U+rVV10", "program": "dft", "energy_above_hull_meV_per_atom": 78, "magnetic_order": "antiferromagnetic"}, "notes_on_the_results": {"notes": ["Electrons: 4.06 mₑ in the ab plane and 29000 along c, with a harmonic mean of 6.09. Their density-of-states mass, with all bands and valleys, is 5.60 mₑ. At the edge's own wavevector, the next band of its spin lies 1.11 eV higher. Among the states within 0.1 eV of the edge, that vertical distance is no smaller.", "Two bands of one spin meet at the valence top, to within 5 meV.", "The magnetic cell is twice as large as the crystal's primitive cell. That folds the bands, so the next band can be the same one, brought from another wavevector.", "The remaining notes are on the crystal's structure and ground state.", "The gap in r²SCAN+U+rVV10 may be too narrow, but a U on Mo or W can also open a gap in a crystal that is really a metal."], "on_the_method": {"known_error": "We have no test on magnets or on bands as narrow as its electrons', whose masses depend strongly on the functional and the U, and whose real carriers often hop as small polarons."}}, "run_times": {"this_property": ["r²SCAN+U+rVV10 single point with band energies, 6 runs (18 atoms, 64 k-points, spin-polarised): from 14 s (bands at 1 k-point) to 2.4 min (bands at 320 k-points) on 16 vCPUs (Intel Xeon), summing to 7.6 min.", "BoltzTraP2, band interpolation and Boltzmann transport (18 atoms, 18 bands, 166 irreducible k-points): 3 s on 4 vCPUs (AMD EPYC).", "Together these used 2.0 vCPU-hours."]}}